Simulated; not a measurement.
{"formula": "TiNi2Cu", "space_group": "Pmmn", "property": "electron–phonon coupling and superconductivity", "method": {"name": "Harmonic phonons and their coupling to the electrons by linear response in r²SCAN, without spin–orbit coupling, and then the isotropic Eliashberg equations, with an assumed μ* of 0.13, the conventional value (arXiv:cond-mat/9604124), which we take at the phonons' root mean square energy", "program": "dft", "known_error": "In our tests on 39 superconductors it gave 0.3 to 5.5 times the measured transition temperature, and typically 1.3 times, on 20 its λ was typically 1.5 times the value inferred from experiment, and a few metals that hardly superconduct, or don't, got transitions of up to 12 K."}, "notes": ["The mesh of phonons stands for a supercell 13 Å wide. The electrons' smearing of 0.4 eV, with which the phonons were calculated, can hide a weak charge-density wave. For the sums over the Fermi surface, the phonons and their coupling were interpolated onto a much denser mesh.", "A transition temperature of zero means that none was found down to 0.1 K.", "The remaining notes are on the crystal's structure and ground state.", "A real form can lie above another if it is made at high pressure or temperature. DFT can also misrank two forms, as r²SCAN puts rutile above anatase, and hcp Co above bcc."], "caution": "Some of these results are doubtful; see the notes after them.", "structure": {"origin_choice": 2, "cell": {"a": 4.189, "b": 5.14, "c": 4.382}, "sites": [["Ti", "2a", 0.25, 0.25, 0.1694], ["Ni", "4e", 0.25, 0.0012, 0.6737], ["Cu", "2b", 0.25, 0.75, 0.1918]], "relaxed_in": "r²SCAN", "starting_structure": "a calculated one from the Materials Project"}, "values": {"electron_phonon_coupling_lambda": 0.23, "lambda_by_the_element_that_moves": {"Ti": 0.05, "Ni": 0.11, "Cu": 0.06}, "three_lowest_branches_share_of_lambda_percent": 21, "most_strongly_coupled_share_of_the_zone_that_gives_half_of_lambda_percent": 43, "superconducting_temperature_K": 0.0, "superconducting_temperature_at_other_mu_star_K": {"0.10": 0, "0.16": 0}, "superconducting_temperature_anisotropic_K": 0.0, "sommerfeld_coefficient_with_phonon_enhancement_mJ_per_K2_per_mol_of_formula_units": 5.6, "states_of_both_spins_at_fermi_level_per_eV_per_atom": 0.49, "plasma_energy_eV": 4.2, "root_mean_square_fermi_speed_1e6_m_per_s": 0.41, "coupling_weighted_logarithmic_mean_phonon_energy_meV": 21, "coupling_weighted_root_mean_square_phonon_energy_meV": 24, "lambda_times_mean_square_phonon_energy_meV2": 130, "phonon_energy_below_which_half_of_lambda_lies_meV": 22, "highest_phonon_energy_meV": 36}, "ground_state": {"method": "r²SCAN", "program": "dft", "energy_above_hull_meV_per_atom": 23, "magnetic_order": "none"}, "notes_on_the_results": {"notes": ["The density of states is averaged over much less than 0.1 eV, and a mean over that range differs from it.", "With an eighth of the points on the mesh for the Fermi surface, λ comes out within 1%. The full mesh's density of states is within 3% of the converged one. The phonons' own mesh wasn't refined. The phonons were calculated directly at none of the wavevectors that would double the primitive cell, so an instability there could be missed.", "The remaining notes are on the crystal's structure and ground state.", "Another structure of this formula, one from the Materials Project in space group I4/mmm, lies 14 meV per atom below the crystal."]}, "run_times": {"this_property": ["r²SCAN single point, 2 runs (8 atoms): 5 s (96 k-points) and 16 s (896 k-points) on 4 vCPUs.", "r²SCAN relaxation (8 atoms, 420 k-points, 4 steps): 55 s on 4 vCPUs (AMD EPYC 7R43).", "r²SCAN DFPT electron–phonon coupling with its ground state, Boltzmann resistivity and Eliashberg equations (8 atoms, 9×9×9 k-mesh, 3×3×3 q-mesh, 20×20×20 fine k- and q-mesh): 22 min on 60 vCPUs (Intel Xeon).", "Together these used 23 vCPU-hours."]}}